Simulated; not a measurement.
{"formula": "In2GaF5", "space_group": "P4/mmm", "property": "dielectric response", "method": {"name": "r²SCAN perturbation theory, at 0 K", "program": "dft", "known_error": "In our tests against measurements, in r²SCAN, electronic permittivities of main-group and closed-shell compounds were typically 4% too high (65 crystals)."}, "notes": ["The indices and the reflectance, at normal incidence, hold well below the gap and above the vibrations, and the polarisability is by Clausius and Mossotti's relation. A single permittivity is a mean over directions, and the single index and the reflectance follow from the mean electronic permittivity. The principal indices are listed lowest first, and the birefringence is their spread.", "Tensors have x along a and y in the plane of a and b, and a Born tensor is that of the atom at its site's listed position, with a row for each direction of the field. An element's sites are numbered in the structure's order.", "The listed frequencies are harmonic, at Γ and transverse, with each degenerate set given once, and a negative one is imaginary. Stability away from Γ wasn't calculated.", "The remaining notes are on the crystal's structure and ground state.", "The gap of a halide in r²SCAN is typically 25 to 35% too narrow, by our tests."], "caution": "The crystal's structure or ground state is in some doubt; see the notes after the results.", "values": {"static_permittivity": null, "electronic_permittivity": 3.1, "ionic_permittivity": null, "refractive_index": 1.76, "principal_refractive_indices": [1.734, 1.734, 1.815], "birefringence": 0.081, "reflectance_below_the_gap": 0.076, "electronic_polarisability_Å3_per_formula_unit": 14.6, "static_permittivity_tensor": null, "electronic_permittivity_tensor": [[3.01, 0, 0], [0, 3.01, 0], [0, 0, 3.29]], "born_charges_e": [{"site": "In", "mean": 1.93, "tensor": [[1.13, 0, 0], [0, 2.43, 0], [0, 0, 2.23]]}, {"site": "Ga", "mean": 3.07, "tensor": [[2.96, 0, 0], [0, 2.96, 0], [0, 0, 3.31]]}, {"site": "F1", "mean": -1.41, "tensor": [[-1.15, 0, 0], [0, -1.15, 0], [0, 0, -1.94]]}, {"site": "F2", "mean": -1.38, "tensor": [[-1.34, 0.3, 0], [0.3, -1.34, 0], [0, 0, -1.46]]}], "infrared_active_frequencies_cm-1": [-74, 24, 51, 172, 191, 247, 497, 502], "permittivity_that_each_adds": null, "other_optical_frequencies_cm-1": [-42, 47, 138, 165, 296, 375, 505], "highest_polar_longitudinal_frequency_cm-1": 525}, "structure": {"cell": {"a": 6.175, "c": 3.893}, "sites": [["In", "2e", 0, 0.5, 0.5], ["Ga", "1a", 0, 0, 0], ["F", "1b", 0, 0, 0.5], ["F", "4j", 0.2143, 0.2143, 0]], "relaxed_in": "r²SCAN", "starting_structure": "a calculated one, made by putting other elements into a structure from the Materials Project or the Crystallography Open Database and relaxing it with the learned potential PET-OMat"}, "ground_state": {"method": "r²SCAN", "program": "dft", "energy_above_hull_meV_per_atom": 77, "magnetic_order": "none"}, "notes_on_the_results": {"notes": ["The static permittivity is too unsure to count as a result. A vibration at Γ is imaginary, at 74i cm⁻¹, so in r²SCAN the crystal would distort, unless zero-point motion or heat holds it. The ions' response holds only at a minimum. Moving the atoms along the vibration at 74i cm⁻¹ would lower the space group to P4mm. From the electrons and the real vibrations alone, the static permittivity would be 123 in the plane of a and b and 7.09 along c, with a mean of 84.2. That leaves out a polar vibration that came out imaginary or at zero, so a real crystal's value may be far higher for a field along that vibration's dipole.", "The lowest optical vibration's kinetic energy is 48% F, 40% In and 12% Ga, and the highest one's 100% F.", "By site, the lowest vibration's kinetic energy is 42% F2, 40% In and 12% Ga.", "The structure's symmetry forbids piezoelectricity.", "The remaining notes are on the crystal's structure and ground state.", "Another structure of this formula, one from Alexandria in space group C2/c, lies 55 meV per atom below the crystal."]}, "run_times": {"this_property": ["r²SCAN DFPT Γ-point phonons, permittivity and Born charges with their ground state (8 atoms, 72 k-points, further k-points of its own for the field's response): 85 s on 4 vCPUs (Intel Xeon)."]}}